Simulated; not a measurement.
{"formula": "LiAsSe2", "space_group": "Cc", "property": "lattice thermal conductivity", "of": {"temperature_K": 600}, "method": {"name": "the phonons' Boltzmann equation with three-phonon, four-phonon and isotope scattering, and wave-like tunnelling between branches, on forces from r²SCAN", "program": "The DFT code, phono3py 4.13 and FourPhonon 1.3, with our own scripts for the force constants", "known_error": "In our tests near 300 K, some in PBEsol, crystals that were too anharmonic for this method or had imaginary modes came out at 0.3 to 4 times the measured value."}, "notes": ["An element's sites are numbered in the order in which the structure lists them.", "Wavevectors q are in the reciprocal axes of the conventional cell."], "caution": "Some of these results are doubtful; see the notes after them.", "values": {"conductivity_W_per_m_K": null}, "structure": {"cell": {"a": 12.48, "b": 5.612, "c": 5.637, "beta": 112.72}, "sites": [["Li", "4a", 0, 0.2323, 0], ["As", "4a", 0.2155, 0.283, 0.6711], ["Se", "4a", 0.0136, 0.2634, 0.5193], ["Se", "4a", 0.2574, 0.2869, 0.2768]], "relaxed_in": "r²SCAN", "starting_structure": "a measured one from the Crystallography Open Database"}, "ground_state": {"method": "r²SCAN", "program": "dft", "energy_above_hull_meV_per_atom": 0, "magnetic_order": "none"}, "notes_on_the_results": {"notes": ["The conductivity isn't settled, since at 600 K the calculated widths of its phonons are on average 30.0% of their frequencies, counting none as over 100%, and we trust this perturbation theory only up to 8%. Without four-phonon scattering, whose calculated rates are unsure once they are so high, the mean width would be 9.2%. The fitted force constants give no imaginary phonon.", "The solution itself came to 0.60 W/(m K), as a mean over directions. That and the figures below may be far off, and count as no values. In our tests, crystals that were too anharmonic mostly came out at 0.4 to 0.9 times their measured conductivities, but CuI at 4 times. The force constants were fitted to the forces in 178 randomly displaced supercells, with Born charges found by perturbation theory with r²SCAN.", "By direction, the solution came to 0.58 W/(m K) along a, 0.61 along b and 0.69 along c, and its principal values are 0.50, 0.61 and 0.71. The lowest lies 14° from the normal to b and c.", "The heat capacity is 1.80 MJ/(m³ K). In displacements as large as classical thermal motion's, the cubic forces are 29% of the harmonic ones. The strongest bonds set that figure, which says little of a loosely held atom. Over all the modes, most of which carry little heat, the phonons' widths are on average 30.0% of their frequencies, and would be 9.2% without four-phonon scattering. Four-phonon collisions make 21% of the scattering of those that carry the heat.", "Half of the heat is carried by phonons below 31 cm⁻¹, and nine tenths below 64, in a spectrum that reaches 306 and whose widest gap runs from 139 to 170. Half is carried by free paths of over 6.7 nm, in modes that hold 0.92% of the heat capacity. Half is carried by phonons that are faster than 1.6 km/s, and half by those that live longer than 3.8 ps. These medians follow whichever modes still carry the heat, so more scattering can raise them.", "By frequency, in steps of 10 cm⁻¹ from zero, the shares of the heat are 11, 18, 20, 19, 13, 7, 3, 2, 2 and 1%, with 5% above 100. By branch, counted from the lowest at each wavevector, the first 6 carry 40, 27, 22, 2, 2 and 1%, and the other 18 together 6%.", "These are the 8 modes with the largest shares of the heat on this mesh of 1,210 wavevectors, each with its number of equivalent wavevectors, its frequency, speed and lifetime, and their joint share: branch 1 at q = (1/5, 0, 0), ×2, 10 cm⁻¹, 1.6 km/s, 71 ps, 3.3%; branch 2 at q = (0, 1/11, 0), ×2, 9 cm⁻¹, 1.7 km/s, 54 ps, 2.6%; branch 1 at q = (0, 1/11, 0), ×2, 9 cm⁻¹, 1.9 km/s, 34 ps, 2.0%; branch 2 at q = (1/5, 0, 0), ×2, 10 cm⁻¹, 1.6 km/s, 43 ps, 1.9%; branch 1 at q = (1/5, 0, −1/11), ×2, 10 cm⁻¹, 1.6 km/s, 40 ps, 1.8%; branch 1 at q = (1/5, 1/11, 0), ×4, 13 cm⁻¹, 1.7 km/s, 19 ps, 1.6%; branch 1 at q = (0, 0, 1/11), ×2, 9 cm⁻¹, 1.6 km/s, 37 ps, 1.6%; branch 3 at q = (1/5, 1/11, −1/11), ×4, 26 cm⁻¹, 2.9 km/s, 6.2 ps, 1.5%. The modes nearest Γ also stand for the longer waves that the mesh misses, so their shares, and those of the lowest frequencies, depend on the mesh. The four-phonon rates are sampled at random, so the lifetime and share of a mode that is scattered mostly that way can be far off.", "It would be 22% higher without four-phonon scattering, the same with one isotope of each element, and the same by relaxation times. Tunnelling between modes gives 33% of it, or 0.20 W/(m K), which is left out of the shares of the heat above. Our own correction for the longest sound waves, which phono3py's mesh samples poorly, gives 8% of the conductivity. In grains of 100 nm, whose walls scatter every phonon, it is 0.55 W/(m K), or 92% as much. That includes 0.20 W/(m K) of tunnelling, which was calculated again with the walls' scattering added to the modes' widths. Of the heat in those grains, tunnelling aside, half is carried below 34 cm⁻¹ and nine tenths below 73, and the lowest three branches carry 88%. With tunnelling, the conductivity within such a grain is 0.51 W/(m K) along a, 0.55 along b and 0.64 along c. Tunnelling isn't calculated again for the mean values without four-phonon scattering and with one isotope of each element, but is held at 0.20 W/(m K).", "By the fitted force constants, the lowest optical mode at Γ is 62 cm⁻¹, with 78% of its kinetic energy on Se (57% on Se1 and 21% on Se2) and 20% on As; and the lowest mode of the waves that double the cell, at the zone-boundary point q = (1, 0, 0), is 31 cm⁻¹, moving the atoms mostly along b, with 68% of its kinetic energy on Se (43% on Se1 and 25% on Se2) and 30% on As. Under 40 cm⁻¹ the fit can be off by tens of cm⁻¹, and can hide a weak instability. A mode can be low because its atoms are heavy, so these shares needn't show which atom is held most loosely.", "At 600 K its phonons are strongly damped. Heat then also shifts their frequencies, which is left out, and can change the value by a third or more.", "A separate calculation of its harmonic spectrum, by frozen waves, found no imaginary mode at its own wavevectors.", "The remaining notes are on the crystal's structure and ground state.", "Learned potentials relaxed some other structures of this formula and put them higher, and DFT didn't calculate them, so one may still be lower.", "At its size, the gap in r²SCAN is typically 20 to 40% too narrow, by our tests, and can be under half the real one."]}, "run_times": {"this_property": ["Drawing of randomly displaced supercells: 1 s on 4 vCPUs (Intel Xeon).", "r²SCAN single point, 180 runs: from 10 s (40 atoms, 9 k-points) to 36 s (40 atoms, 32 k-points) on 16 vCPUs (AMD EPYC), summing to 57 min.", "r²SCAN single point, 2 runs (24 atoms, 18 k-points): 25 to 26 s each on 4 vCPUs (AMD EPYC).", "r²SCAN DFPT permittivity and Born charges with their ground state (8 atoms, 128 k-points, 432-point k-mesh for the density and further k-points of its own for the field's response): 2.6 min on 16 vCPUs (AMD EPYC).", "phono3py and FourPhonon, phonon Boltzmann transport with three-phonon scattering and randomly sampled four-phonon processes, after a fit of force constants to given forces (8 atoms, 1,210 three-phonon q-points): 7.6 min on 16 vCPUs (AMD EPYC).", "Together these used 18 vCPU-hours."]}}